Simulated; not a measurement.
{"material": "amorphous SiO₂/largely crystalline HfO₂ with an oxide layer of 50% In and 50% Th", "family": "dipole layers between amorphous silica and largely crystalline hafnia", "design": {"dopant": "Th", "codopant": "In", "share": 50}, "added_cations_1e14_per_cm2": {"In": 3.63, "Th": 3.63}, "method": "Learned potentials made this structure. NEP89 quenched the two films, and PET-MAD relaxed them, and then, with every mass set to 25 u, melted the middle of the stack at 5000 K, held it at 3200 K for 4.5 ps, cooled it to 1400 K in 9 ps and then to 100 K, and relaxed it. r²SCAN at 500 eV (PAW, Γ point, dipole correction) then relaxed it for up to 12 steps, towards 0.12 eV/Å. Atoms tagged 0 stayed where the potentials put them, and those tagged 2 moved as one body. The undoped stacks' and crystalline oxides' values were calculated beforehand in the DFT code, with the same PAW files. A threshold shift is the vacuum step of a blank, which is the same stack with a layer of HfO₂, less this stack's.", "check_against_measurements": "This method missed its check: for six elements, differences between mean shifts were 0.32 V off, where 0.25 was allowed and predicting no change gives 0.44. That supports a large change's direction, and not its size. The other quantities are unchecked. No measured shift was compared for In. No measured shift was compared for Th.", "limits": "There is no silicon channel, gate metal or fixed charge, and the layer was put at the interface by hand. The potentials have no explicit long-range electrostatics. PET-MAD's energies favour large dipoles more than r²SCAN's do, so it probably exaggerates differences between layers. The slab's free faces can set its gap. The melt's height is fixed by an assumed volume for each oxide, which the added thickness mostly repeats.", "note": "This is one small glass. Its step scatters from glass to glass by 0.6 to 1.2 V, depending on the layer, so only the mean of many is a prediction. A state's shares are as the DFT code divides it among the atoms, and another division would give other shares.", "zero_of_the_shifts": "The blank only adds HfO₂ to HfO₂, which should shift nothing, yet its vacuum step lies 0.26 ± 0.05 V from that of the stack with no layer, for an unknown cause. So the zero of these shifts is unsure by about that much, and those from the blank were mostly more negative than the measured ones. This layer's mean shift is negative from the blank and positive from the stack with no layer, so the calculation doesn't show which way it moves a threshold.", "threshold_shift_of_all_cells_V": {"mean": -0.2, "standard_error": 0.065, "cells": 126, "mean_from_the_stack_with_no_layer": 0.063}, "r2SCAN": {"vacuum_step_hafnia_less_silica_eV": -0.852, "slab_gap_eV": 3.302, "highest_filled_state_shares": {"Si": 0.0, "O": 0.96, "Hf": 0.04, "Th": 0.01, "In": 0.0}, "lowest_empty_state_shares": {"Si": 0.04, "O": 0.55, "Hf": 0.07, "Th": 0.05, "In": 0.29}, "threshold_shift_V": -0.676, "largest_force_left_eV_per_angstrom": 0.079, "dopants": {"In": {"effective_coordination_number": 4.97, "oxygen_bond_angstrom": 2.149, "share_of_its_oxygens_on_Si": 0.43, "share_of_its_oxygens_on_Hf": 0.62}, "Th": {"effective_coordination_number": 5.45, "oxygen_bond_angstrom": 2.327, "share_of_its_oxygens_on_Si": 0.36, "share_of_its_oxygens_on_Hf": 0.68}}, "Si_O_Si_bridges": 40, "oxygens_on_one_Si": 16, "O_O_bonds": 0}, "structure_from_the_learned_potentials": {"cell_angstrom": [10.5, 10.5, 29.0], "elements": "Si O O O O O O O O O Si O Si O O Si Si Si O O O O Si O O O O O Si O O Si O O O Si Si O O O O O O O O Si O Si O O Si Si Si O Si Si Si Si O O Si O O Si O O O Si O O Si O O O Hf Hf Hf O O Hf Hf O O O O Hf O O O Hf O O Hf O O O Hf O O Hf Hf Hf O Hf O O O O Hf O Hf O O O Hf Hf O O O O Hf O Hf O Hf O O O O Hf O O O O O O O Hf O O O O Hf Hf Th Th O Th O O In O O O In O O Th In O O O O In O O", "tags": "1011111110001011000010010010010011111100010010001011111110001100110001112112111111112222111212121212212112212222211121222121221212221121112112221111111111111111111111", "positions_angstrom": [[2.341, 2.166, 19.13], [1.604, 3.578, 8.461], [8.917, 1.669, 9.442], [10.254, 3.51, 10.464], [4.507, 5.345, 15.977], [8.13, 9.714, 9.74], [7.705, 8.608, 11.971], [5.608, 5.064, 10.544], [5.556, 9.177, 10.262], [5.848, 6.997, 8.824], [1.526, 3.075, 6.928], [8.261, 9.441, 5.197], [9.161, 2.396, 10.852], [1.726, 1.472, 6.863], [7.468, 5.848, 12.427], [5.935, 5.448, 12.1], [8.939, 3.014, 5.843], [4.393, 4.19, 6.87], [9.164, 0.213, 7.32], [5.529, 4.785, 5.812], [4.026, 0.815, 10.438], [5.599, 0.946, 6.026], [9.341, 0.075, 5.702], [8.88, 7.18, 14.312], [7.541, 5.536, 7.381], [2.897, 3.779, 6.264], [2.228, 2.613, 10.82], [0.413, 10.182, 5.44], [8.28, 0.438, 8.64], [3.632, 8.796, 12.473], [4.138, 5.215, 8.103], [7.196, 8.347, 5.829], [7.907, 2.99, 11.626], [8.316, 6.737, 9.598], [9.199, 4.504, 13.956], [0.446, 0.137, 11.583], [1.4, 9.147, 9.258], [4.011, 2.019, 12.774], [1.435, 9.415, 7.68], [3.192, 10.084, 5.792], [8.231, 4.339, 5.14], [9.879, 1.307, 11.864], [5.116, 2.912, 7.566], [6.744, 0.899, 8.355], [5.476, 4.228, 13.046], [7.1, 5.345, 5.822], [7.702, 2.66, 6.867], [7.386, 6.855, 8.325], [2.923, 9.108, 9.796], [7.171, 6.848, 5.141], [1.295, 3.66, 10.029], [4.799, 5.952, 9.409], [3.082, 1.478, 11.569], [6.681, 0.464, 11.724], [4.281, 9.942, 9.608], [8.842, 5.902, 13.298], [6.956, 9.624, 10.923], [1.708, 10.411, 6.424], [7.702, 8.119, 7.358], [9.097, 1.572, 5.051], [1.178, 5.561, 12.114], [2.175, 6.821, 12.424], [4.488, 10.1, 8.021], [6.295, 1.896, 7.164], [0.624, 7.835, 9.672], [1.912, 0.507, 12.276], [5.653, 8.899, 5.847], [4.717, 10.113, 6.412], [10.487, 3.394, 6.354], [1.616, 5.124, 10.63], [3.657, 7.339, 11.826], [3.734, 6.777, 10.312], [4.782, 5.834, 23.948], [7.536, 2.547, 17.287], [6.026, 4.022, 16.511], [6.221, 9.337, 22.422], [10.36, 9.076, 17.267], [3.707, 2.176, 20.042], [5.446, 2.716, 15.146], [10.093, 0.484, 19.786], [2.148, 7.825, 19.825], [4.497, 7.886, 17.41], [8.576, 9.341, 16.177], [5.768, 5.768, 20.371], [2.341, 5.836, 23.897], [0.971, 2.336, 22.417], [10.033, 9.336, 23.948], [5.106, 0.587, 22.131], [5.086, 0.336, 17.919], [5.068, 0.505, 19.855], [6.428, 7.945, 15.133], [10.355, 7.586, 22.134], [0.291, 3.702, 14.899], [5.108, 7.585, 22.135], [1.018, 9.41, 20.377], [10.357, 4.087, 22.132], [4.54, 7.442, 15.544], [2.341, 2.336, 23.89], [1.416, 4.401, 13.206], [8.887, 4.084, 23.526], [6.224, 2.336, 22.427], [8.572, 1.063, 16.313], [10.033, 5.835, 23.948], [7.583, 3.254, 19.285], [3.424, 6.156, 19.306], [5.107, 4.084, 22.134], [2.382, 0.583, 21.935], [8.516, 4.946, 19.3], [0.972, 5.836, 22.422], [2.341, 9.339, 23.895], [3.634, 4.083, 23.523], [7.592, 2.338, 23.904], [7.635, 4.081, 21.941], [0.738, 9.639, 15.562], [4.266, 4.363, 19.941], [7.925, 7.144, 16.451], [7.634, 0.591, 21.942], [9.857, 2.029, 15.278], [7.634, 7.585, 21.94], [4.782, 9.335, 23.946], [3.635, 0.584, 23.52], [9.709, 7.174, 17.404], [6.221, 5.834, 22.424], [2.534, 6.953, 15.215], [3.636, 7.584, 23.524], [7.591, 9.339, 23.895], [6.192, 9.379, 20.315], [2.384, 4.087, 21.936], [0.681, 10.448, 9.992], [8.886, 7.585, 23.524], [10.035, 2.334, 23.946], [10.355, 0.585, 22.13], [1.028, 2.001, 20.085], [2.368, 0.94, 18.067], [4.782, 2.333, 23.949], [3.729, 9.223, 19.544], [9.986, 0.601, 17.724], [3.444, 9.803, 17.46], [7.592, 5.837, 23.897], [6.158, 2.229, 20.332], [8.811, 1.906, 19.86], [2.384, 7.585, 21.94], [0.972, 9.336, 22.42], [8.887, 0.585, 23.525], [8.983, 6.985, 19.784], [6.535, 2.092, 13.122], [5.526, 3.976, 18.447], [1.887, 8.88, 13.972], [9.343, 9.158, 19.18], [7.158, 7.325, 18.255], [3.741, 3.652, 14.158], [4.917, 6.631, 12.617], [0.01, 9.242, 12.293], [2.543, 3.727, 18.588], [9.457, 7.854, 10.801], [1.758, 8.367, 17.87], [10.12, 6.203, 12.194], [2.194, 5.477, 17.06], [5.387, 7.613, 19.363], [7.543, 0.59, 14.535], [0.254, 4.849, 16.446], [2.299, 3.62, 15.54], [7.391, 5.295, 16.071], [7.836, 9.079, 14.047], [0.74, 6.386, 20.087], [3.654, 9.363, 15.454]]}, "structure_after_r2SCAN": {"cell_angstrom": [10.5, 10.5, 29.0], "elements": "Si O O O O O O O O O Si O Si O O Si Si Si O O O O Si O O O O O Si O O Si O O O Si Si O O O O O O O O Si O Si O O Si Si Si O Si Si Si Si O O Si O O Si O O O Si O O Si O O O Hf Hf Hf O O Hf Hf O O O O Hf O O O Hf O O Hf O O O Hf O O Hf Hf Hf O Hf O O O O Hf O Hf O O O Hf Hf O O O O Hf O Hf O Hf O O O O Hf O O O O O O O Hf O O O O Hf Hf Th Th O Th O O In O O O In O O Th In O O O O In O O", "tags": "1011111110001011000010010010010011111100010010001011111110001100110001112112111111112222111212121212212112212222211121222121221212221121112112221111111111111111111111", "positions_angstrom": [[2.421, 1.908, 19.014], [1.604, 3.578, 8.461], [8.948, 1.656, 9.43], [10.295, 3.495, 10.476], [4.587, 5.126, 15.839], [8.145, 9.687, 9.704], [7.711, 8.545, 11.925], [5.633, 5.02, 10.508], [5.561, 9.129, 10.237], [5.848, 6.997, 8.824], [1.526, 3.075, 6.928], [8.261, 9.441, 5.197], [9.191, 2.385, 10.84], [1.726, 1.472, 6.863], [7.503, 5.797, 12.382], [5.98, 5.359, 12.066], [8.939, 3.014, 5.843], [4.393, 4.19, 6.87], [9.164, 0.213, 7.32], [5.529, 4.785, 5.812], [4.033, 0.778, 10.424], [5.599, 0.946, 6.026], [9.341, 0.075, 5.702], [8.967, 7.036, 14.255], [7.541, 5.536, 7.381], [2.897, 3.779, 6.264], [2.268, 2.592, 10.81], [0.413, 10.182, 5.44], [8.28, 0.438, 8.64], [3.734, 8.73, 12.466], [4.138, 5.215, 8.103], [7.196, 8.347, 5.829], [7.923, 2.982, 11.582], [8.323, 6.723, 9.585], [9.24, 4.354, 13.838], [0.46, 0.108, 11.591], [1.405, 9.123, 9.254], [4.046, 1.966, 12.767], [1.435, 9.415, 7.68], [3.192, 10.084, 5.792], [8.231, 4.339, 5.14], [9.9, 1.291, 11.858], [5.116, 2.912, 7.566], [6.744, 0.899, 8.355], [5.571, 4.125, 13.007], [7.1, 5.345, 5.822], [7.702, 2.66, 6.867], [7.386, 6.855, 8.325], [2.928, 9.069, 9.788], [7.171, 6.848, 5.141], [1.33, 3.641, 10.03], [4.821, 5.928, 9.398], [3.11, 1.45, 11.565], [6.714, 0.423, 11.649], [4.285, 9.905, 9.604], [8.893, 5.773, 13.225], [6.97, 9.568, 10.881], [1.708, 10.411, 6.424], [7.702, 8.119, 7.358], [9.097, 1.572, 5.051], [1.214, 5.534, 12.065], [2.191, 6.812, 12.368], [4.488, 10.1, 8.021], [6.295, 1.896, 7.164], [0.629, 7.809, 9.655], [1.937, 0.471, 12.26], [5.653, 8.899, 5.847], [4.717, 10.113, 6.412], [10.487, 3.394, 6.354], [1.668, 5.114, 10.583], [3.702, 7.276, 11.818], [3.767, 6.751, 10.302], [4.889, 5.523, 23.844], [7.659, 2.377, 17.217], [6.154, 3.824, 16.466], [6.328, 9.026, 22.317], [10.448, 8.892, 17.244], [3.791, 1.889, 19.918], [5.542, 2.545, 15.11], [10.125, 0.25, 19.77], [2.231, 7.553, 19.732], [4.535, 7.583, 17.29], [8.714, 9.174, 16.102], [5.861, 5.456, 20.274], [2.447, 5.525, 23.793], [1.077, 2.025, 22.312], [10.14, 9.024, 23.844], [5.213, 0.276, 22.026], [5.168, 0.04, 17.82], [5.166, 0.215, 19.755], [6.523, 7.803, 15.075], [10.462, 7.275, 22.029], [0.36, 3.602, 14.806], [5.214, 7.274, 22.031], [1.079, 9.113, 20.272], [10.463, 3.776, 22.028], [4.628, 7.242, 15.401], [2.447, 2.025, 23.785], [1.45, 4.38, 13.146], [8.993, 3.773, 23.421], [6.33, 2.024, 22.322], [8.725, 0.91, 16.262], [10.14, 5.524, 23.844], [7.668, 3.042, 19.235], [3.526, 5.894, 19.224], [5.213, 3.773, 22.03], [2.489, 0.272, 21.83], [8.601, 4.724, 19.17], [1.078, 5.525, 22.318], [2.447, 9.028, 23.791], [3.741, 3.772, 23.418], [7.698, 2.027, 23.8], [7.741, 3.77, 21.837], [0.91, 9.515, 15.607], [4.331, 4.063, 19.862], [8.013, 6.97, 16.358], [7.741, 0.28, 21.837], [9.996, 1.898, 15.242], [7.74, 7.274, 21.836], [4.888, 9.024, 23.841], [3.741, 0.273, 23.416], [9.775, 6.997, 17.35], [6.327, 5.523, 22.32], [2.611, 6.814, 15.117], [3.742, 7.273, 23.419], [7.698, 9.028, 23.791], [6.257, 9.07, 20.214], [2.491, 3.776, 21.832], [0.688, 10.417, 10.0], [8.992, 7.274, 23.42], [10.141, 2.023, 23.841], [10.462, 0.274, 22.026], [1.13, 1.707, 19.992], [2.453, 0.7, 17.929], [4.888, 2.022, 23.844], [3.792, 8.96, 19.436], [10.075, 0.406, 17.703], [3.512, 9.546, 17.364], [7.698, 5.526, 23.793], [6.25, 1.929, 20.226], [8.92, 1.735, 19.826], [2.49, 7.274, 21.835], [1.078, 9.025, 22.316], [8.993, 0.274, 23.42], [9.072, 6.755, 19.673], [6.625, 1.995, 13.1], [5.591, 3.72, 18.359], [1.975, 8.803, 13.946], [9.368, 8.956, 19.12], [7.226, 7.096, 18.155], [3.87, 3.586, 14.176], [4.924, 6.507, 12.621], [0.011, 9.222, 12.312], [2.616, 3.48, 18.505], [9.476, 7.823, 10.795], [1.832, 8.058, 17.778], [10.148, 6.138, 12.125], [2.276, 5.32, 16.984], [5.447, 7.308, 19.251], [7.692, 0.476, 14.477], [0.317, 4.772, 16.318], [2.338, 3.476, 15.459], [7.476, 5.127, 15.971], [7.941, 8.957, 14.008], [0.83, 6.108, 19.95], [3.792, 9.173, 15.362]]}, "run_times": ["melt and quench of 2 cells with the learned potential PET-MAD, 64 runs (166 atoms): 2,127 to 7,478 s each on 4 vCPUs (AMD EPYC, Intel Xeon).", "r²SCAN relaxation, 128 runs (166 atoms): 109 to 1,569 s each on 16 vCPUs (AMD EPYC, Intel Xeon).", "HSE06 single point, 4 runs (166 atoms): 486 to 1,029 s each on 16 vCPUs (AMD EPYC, Intel Xeon)."]}